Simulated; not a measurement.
{"formula": "ZnSnP14", "space_group": "Pnma", "property": "point defect", "of": {"defect": "N on P's site", "site": ["P", "8d", 0.1434, 0.0523, 0.1242]}, "method": {"name": "HSE06 supercell at one k-point, with the atoms held where r²SCAN left them after a search in PBEsol, and corrected for its size", "program": "VASP 6.6.1, with our DFT code for the band gap and the permittivities, and pydefect 0.10.1 for the correction", "known_error": "This sort of defect wasn't checked systematically, but donors' levels deeper than 0.1 eV were 0.3 eV from measured ones on average, and anion vacancies' 0.5 eV."}, "notes": ["An electron that might trap itself beside it wasn't sought. Only the nearest neighbours are listed, so longer bonds may be left out.", "The remaining notes are on the crystal's structure and ground state.", "The gap in r²SCAN is typically 20 to 30% too narrow, by our tests."], "structure": {"cell": {"a": 12.928, "b": 9.809, "c": 10.717}, "sites": [["Zn", "4c", 0.1728, 0.25, -0.0061], ["Sn", "4c", 0.3252, 0.25, 0.5936], ["P", "4c", 0.0262, 0.25, 0.8453], ["P", "4c", 0.0951, 0.25, 0.3946], ["P", "4c", 0.3168, 0.25, 0.8468], ["P", "4c", 0.4516, 0.25, 0.2228], ["P", "8d", 0.0239, 0.5776, 0.8521], ["P", "8d", 0.0573, 0.0825, 0.7135], ["P", "8d", 0.0874, 0.5773, 0.4101], ["P", "8d", 0.1434, 0.0523, 0.1242], ["P", "8d", 0.1869, 0.0785, 0.3204]], "relaxed_in": "r²SCAN", "starting_structure": "a calculated one from the Materials Project"}, "values": {"host_band_gap_eV": 1.89, "stable_charges": [0], "transition_levels": []}, "ground_state": {"method": "r²SCAN", "program": "our DFT code", "energy_above_hull_meV_per_atom": 0, "magnetic_order": "none"}, "notes_on_the_results": {"notes": ["Charges from +2 to −2 were calculated, in a supercell of 64 atoms whose images lie 9.8 Å apart. There, at one mean-value k-point, away from Γ, VASP relaxed 21 defect structures with PBEsol, and then, with r²SCAN, the best at each charge that the defect held. A relaxation stops, often at its first step in the second functional, once it is predicted to gain under 4 meV more in the first or 8 meV in the second, and that gain is counted. One that runs out of steps may have up to 50 meV left. The size correction (after Kumagai and Oba) uses a static permittivity of 9 to 29 by axis. Of three sites it is on the one that is lowest at a charge of 0, by 0.39 and 0.74 eV in PBEsol. Its other charges were started only there, and on another site its levels may differ. Of the nine sites that P has, only three were calculated.", "VASP then ran HSE06 on two of the defect's structures and on the perfect cell, with the atoms held. Those are the states that were stable in r²SCAN or might become so, and the hybrid hasn't tested any other charge. The valence-band top is the perfect cell's highest level, moved by r²SCAN's step from its k-point to the true top, and the gap of 1.9 eV is HSE06's by our DFT code. These values leave out spin–orbit coupling, which hardly changes the ground state's gap.", "The defect is neutral at every Fermi level, with no level found in the gap. No positive state was found to be stable in the gap. No negative state was found to be stable in the gap (though the crossing (0/−2) lies only 0.36 eV inside the conduction band).", "Counting from the valence-band top, the study from r²SCAN's energies, in the same gap, has no level in the gap.", "At a charge of 0, it has 2 P at 1.69 Å and 1 Zn at 2.06 Å, where P had 2 P at 2.19 Å and 1 Zn at 2.42 Å, and lies 0.6 Å off the site."]}, "run_times": {"this_property": ["Our DFT code, r²SCAN single point (64 atoms, 8 k-points): 13 s on 16 vCPUs (AMD EPYC).", "Our DFT code, HSE06 single point with band energies (64 atoms, 4 k-points, bands at 1 k-point): 4.7 min on 32 vCPUs (AMD EPYC).", "Our DFT code, r²SCAN single point with band energies (64 atoms, 3×3×3 k-mesh, bands at 4 k-points): 23 s on 16 vCPUs (AMD EPYC).", "Our DFT code, r²SCAN DFPT Γ-point phonons, permittivity and Born charges with their ground state (64 atoms, 24 k-points, further k-points of its own for the field's response): 15 min on 16 vCPUs (AMD EPYC).", "Our DFT code, r²SCAN DFPT Γ-point phonons with their ground state (64 atoms, 72 k-points): 50 min on 16 vCPUs (AMD EPYC).", "pydefect, finite-size charge corrections, 19 runs: 2 to 4 s each on 4 vCPUs, summing to 52 s.", "Its runs, timed or not, include those on the perfect crystal, and the semilocal search for the defect's structures."]}}